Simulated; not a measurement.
{"material": "amorphous SiO₂/largely crystalline HfO₂ with an oxide layer of Y, at 10.9×10¹⁴ cations/cm²", "family": "thinner and thicker dipole layers between amorphous silica and largely crystalline hafnia", "design": {"dopant": "Y", "codopant": null, "share": 50, "cations": 12}, "added_cations_1e14_per_cm2": {"Y": 10.88}, "method": "Learned potentials made this structure. NEP89 quenched the two films, and PET-MAD relaxed them, and then, with every mass set to 25 u, melted the middle of the stack at 5000 K, held it at 3200 K for 4.5 ps, cooled it to 1400 K in 9 ps and then to 100 K, and relaxed it. r²SCAN at 500 eV (PAW, Γ point, dipole correction) then relaxed it for up to 12 steps, towards 0.12 eV/Å. Atoms tagged 0 stayed where the potentials put them, and those tagged 2 moved as one body. The undoped stacks' and crystalline oxides' values were calculated beforehand in the DFT code, with the same PAW files. A threshold shift is the vacuum step of a blank, which is the same stack with a layer of HfO₂, less this stack's. The blank's layer has as many cations as this one. What HSE06 adds to the blank is taken from a blank with eight. No cell was tested for whether bonds still join the silica to the hafnia.", "check_against_measurements": "At this dose the method failed its check. With La, Al and Y, mean shifts from the blank were 0.37 V off, where predicting no shift gives 0.29, though the three came out in the measured order. From the stack with no layer, which wasn't the check's zero, they were 0.20 V off. The measured values were interpolated or scaled from other doses, and the other elements and quantities are unchecked at this one. Measured with Y alone, in other stacks: −0.14 V for 0.1 nm of its oxide, and −0.22 V for 0.7 nm (Zheng et al., IEEE Transactions on Electron Devices, 2022).", "limits": "There is no silicon channel, gate metal or fixed charge, and the layer was put at the interface by hand. The potentials have no explicit long-range electrostatics. PET-MAD's energies favour large dipoles more than r²SCAN's do, so it probably exaggerates differences between layers. The slab's free faces can set its gap. The melt's height is fixed by an assumed volume for each oxide, which the added thickness mostly repeats.", "note": "This is one small glass. Its step scatters from glass to glass by 0.6 to 1.2 V, depending on the layer, so only the mean of many is a prediction. A state's shares are as the DFT code divides it among the atoms, and another division would give other shares.", "zero_of_the_shifts": "The blank only adds HfO₂ to HfO₂, which should shift nothing, yet its vacuum step lies 0.41 ± 0.05 V from that of the stack with no layer, for an unknown cause. So the zero of these shifts is unsure by about that much, and those from the blank were mostly more negative than the measured ones.", "threshold_shift_of_all_cells_V": {"mean": -0.667, "standard_error": 0.079, "cells": 128, "mean_from_the_stack_with_no_layer": -0.257}, "r2SCAN": {"vacuum_step_hafnia_less_silica_eV": -1.177, "slab_gap_eV": 4.216, "highest_filled_state_shares": {"Si": 0.0, "O": 0.95, "Hf": 0.04, "Y": 0.01}, "lowest_empty_state_shares": {"Si": 0.04, "O": 0.56, "Hf": 0.12, "Y": 0.28}, "threshold_shift_V": -0.543, "largest_force_left_eV_per_angstrom": 0.111, "dopants": {"Y": {"effective_coordination_number": 5.32, "oxygen_bond_angstrom": 2.277, "share_of_its_oxygens_on_Si": 0.48, "share_of_its_oxygens_on_Hf": 0.61}}, "Si_O_Si_bridges": 36, "oxygens_on_one_Si": 24, "O_O_bonds": 0}, "structure_from_the_learned_potentials": {"cell_angstrom": [10.5, 10.5, 31.0], "elements": "Si O O Si Si O O O O Si O O O Si O Si O Si O O O O Si O Si Si Si Si O O Si O O O Si Si Si Si O O O O Si O O O Si O O O O O O O O Si O O O O O O O O O Si O Si O Si O Si O O O Hf O O Hf O Hf Hf Hf O O Hf Hf O Hf O O O Hf O Hf O O O O O Hf Hf O O Hf O Hf O O O O O O Hf Hf O O Hf O O O O O Hf O Hf O O O Hf O Hf O O O Hf Hf O O Hf O O O O O O Y O O O Y Y O O Y Y Y O O O O Y Y Y O Y O O Y O O Y O O", "tags": "011110101110101011011100011100110011010010000101001111111101111000100001212211212121211222211211112122212211112111122122121122222212211212112121111111111111111111111111111111", "positions_angstrom": [[6.169, 8.598, 8.641], [0.769, 10.101, 11.694], [9.761, 3.119, 9.947], [9.874, 0.451, 11.611], [8.77, 6.107, 15.642], [3.147, 6.063, 6.882], [2.133, 6.458, 11.683], [7.966, 6.501, 6.138], [5.505, 8.237, 10.11], [8.698, 8.502, 12.358], [8.445, 4.736, 16.413], [3.481, 0.656, 8.301], [5.652, 5.828, 12.02], [1.668, 5.991, 7.572], [8.716, 10.137, 12.428], [1.436, 3.488, 6.272], [1.186, 9.16, 15.285], [2.386, 9.785, 11.686], [7.749, 8.847, 8.832], [0.99, 5.396, 17.194], [5.347, 1.038, 10.334], [2.705, 8.753, 10.438], [9.06, 3.06, 6.618], [9.16, 4.525, 7.263], [2.323, 1.757, 8.489], [10.006, 3.402, 11.557], [6.721, 7.8, 14.168], [2.723, 7.13, 10.339], [2.502, 4.258, 5.259], [5.231, 5.897, 5.482], [8.349, 7.495, 9.576], [8.718, 4.185, 12.14], [0.892, 1.212, 9.011], [1.892, 6.64, 9.052], [5.657, 6.68, 10.658], [0.956, 5.089, 15.597], [6.396, 6.218, 6.625], [1.474, 0.326, 15.459], [6.425, 4.864, 7.563], [9.197, 1.808, 7.652], [9.788, 2.657, 17.678], [5.918, 7.503, 7.481], [6.14, 3.351, 6.986], [2.119, 2.193, 6.937], [5.834, 2.175, 8.055], [2.868, 2.909, 9.499], [3.899, 4.96, 5.909], [7.187, 7.984, 12.605], [10.445, 3.09, 5.678], [4.702, 3.563, 6.237], [2.688, 0.78, 14.567], [3.19, 0.68, 11.635], [10.153, 5.718, 14.779], [0.964, 3.988, 11.829], [4.123, 6.218, 10.11], [4.711, 1.273, 11.815], [4.762, 2.9, 12.097], [9.252, 0.573, 10.114], [7.493, 2.953, 6.103], [9.561, 6.081, 19.142], [7.153, 6.428, 9.991], [9.184, 7.912, 10.923], [9.972, 1.903, 12.297], [9.209, 6.753, 8.469], [0.376, 6.528, 6.651], [5.028, 0.92, 8.72], [8.25, 0.76, 16.061], [9.854, 1.72, 9.134], [5.696, 10.062, 8.22], [9.309, 6.097, 7.021], [1.32, 4.409, 7.632], [4.675, 4.483, 18.217], [7.285, 10.064, 23.923], [0.909, 10.196, 19.381], [2.031, 2.329, 25.688], [5.536, 3.7, 24.213], [0.92, 3.489, 15.54], [0.54, 3.847, 20.001], [3.787, 6.284, 25.316], [5.992, 3.626, 17.871], [2.035, 3.699, 24.215], [7.294, 9.593, 20.986], [9.034, 8.95, 24.216], [1.578, 7.998, 18.008], [5.538, 5.139, 25.739], [7.251, 2.68, 21.436], [10.132, 7.991, 18.559], [7.284, 7.538, 23.732], [0.287, 6.286, 25.316], [0.282, 7.538, 23.731], [9.035, 7.58, 25.689], [5.31, 9.078, 22.046], [0.3, 9.75, 21.265], [5.537, 10.389, 25.739], [0.218, 5.874, 20.825], [7.248, 4.627, 20.549], [10.479, 0.789, 15.006], [9.058, 3.335, 22.128], [2.032, 7.579, 25.691], [6.882, 7.661, 20.377], [2.034, 8.95, 24.217], [7.287, 6.285, 25.315], [3.78, 7.538, 23.732], [2.448, 6.105, 21.186], [0.285, 1.036, 25.313], [0.285, 10.063, 23.925], [0.399, 2.494, 21.584], [6.691, 10.043, 18.94], [7.288, 2.652, 14.333], [0.482, 7.801, 20.473], [0.281, 2.287, 23.729], [5.422, 0.495, 13.106], [3.847, 8.503, 19.7], [7.222, 6.229, 21.717], [2.592, 9.814, 18.403], [9.035, 10.388, 25.739], [3.778, 2.287, 23.73], [6.714, 0.799, 14.742], [0.287, 4.814, 23.926], [2.036, 10.388, 25.74], [1.68, 0.945, 21.626], [5.532, 2.33, 25.685], [1.863, 0.731, 17.031], [3.701, 7.706, 21.54], [2.038, 5.137, 25.741], [3.786, 1.036, 25.314], [9.032, 2.33, 25.685], [3.785, 4.814, 23.926], [5.533, 7.58, 25.687], [9.035, 3.701, 24.213], [9.654, 1.041, 20.884], [7.286, 1.037, 25.312], [3.784, 10.063, 23.926], [6.273, 0.885, 21.336], [5.378, 0.692, 16.112], [5.534, 8.951, 24.215], [3.797, 4.56, 21.514], [7.281, 2.29, 23.729], [5.462, 3.457, 22.122], [9.44, 9.496, 15.47], [9.036, 5.139, 25.739], [8.941, 9.234, 22.16], [7.286, 4.816, 23.923], [2.25, 9.034, 22.082], [5.071, 6.148, 21.776], [2.12, 3.615, 22.143], [4.018, 9.643, 14.826], [4.927, 6.108, 18.141], [7.397, 9.169, 14.862], [7.597, 2.215, 19.428], [5.67, 1.387, 18.331], [3.894, 0.57, 21.716], [3.377, 4.296, 17.259], [4.081, 3.954, 19.665], [9.316, 2.673, 15.474], [8.259, 4.209, 18.571], [2.937, 6.642, 17.04], [2.168, 6.02, 14.993], [9.17, 6.096, 21.958], [2.768, 8.931, 13.01], [7.493, 6.409, 14.645], [2.966, 4.172, 11.163], [9.188, 0.714, 18.677], [5.619, 8.18, 18.499], [5.184, 7.797, 14.487], [6.719, 4.115, 12.757], [9.85, 9.636, 17.325], [3.935, 8.787, 16.999], [1.287, 7.406, 13.519], [9.693, 8.146, 13.594], [8.994, 9.247, 19.723], [1.432, 3.259, 17.864], [3.826, 0.717, 19.341], [9.102, 7.441, 16.505]]}, "structure_after_r2SCAN": {"cell_angstrom": [10.5, 10.5, 31.0], "elements": "Si O O Si Si O O O O Si O O O Si O Si O Si O O O O Si O Si Si Si Si O O Si O O O Si Si Si Si O O O O Si O O O Si O O O O O O O O Si O O O O O O O O O Si O Si O Si O Si O O O Hf O O Hf O Hf Hf Hf O O Hf Hf O Hf O O O Hf O Hf O O O O O Hf Hf O O Hf O Hf O O O O O O Hf Hf O O Hf O O O O O Hf O Hf O O O Hf O Hf O O O Hf Hf O O Hf O O O O O O Y O O O Y Y O O Y Y Y O O O O Y Y Y O Y O O Y O O Y O O", "tags": "011110101110101011011100011100110011010010000101001111111101111000100001212211212121211222211211112122212211112111122122121122222212211212112121111111111111111111111111111111", "positions_angstrom": [[6.169, 8.598, 8.641], [0.692, 9.994, 11.636], [9.727, 3.1, 9.971], [9.821, 0.377, 11.588], [8.638, 5.806, 15.37], [3.147, 6.063, 6.882], [2.219, 6.358, 11.609], [7.966, 6.501, 6.138], [5.522, 8.212, 10.108], [8.606, 8.413, 12.262], [8.31, 4.404, 16.069], [3.481, 0.656, 8.301], [5.613, 5.715, 11.921], [1.668, 5.991, 7.572], [8.648, 10.046, 12.389], [1.436, 3.488, 6.272], [1.107, 8.867, 15.094], [2.312, 9.698, 11.61], [7.749, 8.847, 8.832], [0.833, 5.052, 16.888], [5.319, 1.026, 10.332], [2.699, 8.709, 10.355], [9.06, 3.06, 6.618], [9.16, 4.525, 7.263], [2.323, 1.757, 8.489], [9.952, 3.341, 11.589], [6.573, 7.546, 13.953], [2.787, 7.088, 10.286], [2.502, 4.258, 5.259], [5.231, 5.897, 5.482], [8.328, 7.479, 9.541], [8.649, 4.058, 12.219], [0.892, 1.212, 9.011], [1.892, 6.64, 9.052], [5.666, 6.626, 10.595], [0.826, 4.788, 15.283], [6.396, 6.218, 6.625], [1.354, 0.032, 15.251], [6.425, 4.864, 7.563], [9.197, 1.808, 7.652], [9.622, 2.307, 17.356], [5.918, 7.503, 7.481], [6.14, 3.351, 6.986], [2.119, 2.193, 6.937], [5.834, 2.175, 8.055], [2.856, 2.905, 9.504], [3.899, 4.96, 5.909], [7.09, 7.876, 12.425], [10.445, 3.09, 5.678], [4.702, 3.563, 6.237], [2.586, 0.525, 14.411], [3.092, 0.606, 11.555], [10.044, 5.521, 14.524], [0.897, 3.957, 11.868], [4.166, 6.196, 9.982], [4.612, 1.177, 11.79], [4.65, 2.784, 12.152], [9.226, 0.563, 10.092], [7.493, 2.953, 6.103], [9.369, 5.642, 18.835], [7.155, 6.389, 9.932], [9.191, 7.869, 10.863], [9.941, 1.82, 12.303], [9.209, 6.753, 8.469], [0.376, 6.528, 6.651], [5.028, 0.92, 8.72], [8.15, 0.45, 15.855], [9.854, 1.72, 9.134], [5.696, 10.062, 8.22], [9.309, 6.097, 7.021], [1.32, 4.409, 7.632], [4.525, 4.089, 17.867], [7.049, 9.566, 23.585], [0.723, 9.735, 19.132], [1.795, 1.831, 25.351], [5.299, 3.202, 23.876], [0.774, 3.194, 15.186], [0.336, 3.407, 19.681], [3.551, 5.786, 24.978], [5.842, 3.24, 17.511], [1.798, 3.201, 23.878], [7.072, 9.171, 20.653], [8.798, 8.452, 23.878], [1.401, 7.59, 17.754], [5.301, 4.64, 25.402], [7.038, 2.269, 21.107], [9.95, 7.581, 18.282], [7.047, 7.04, 23.394], [0.051, 5.787, 24.978], [0.046, 7.039, 23.394], [8.798, 7.082, 25.351], [5.094, 8.628, 21.718], [0.07, 9.298, 20.981], [5.3, 9.891, 25.401], [-0.016, 5.429, 20.531], [7.016, 4.193, 20.231], [10.368, 0.467, 14.763], [8.846, 2.887, 21.795], [1.796, 7.081, 25.353], [6.665, 7.241, 20.037], [1.798, 8.451, 23.88], [7.05, 5.787, 24.977], [3.543, 7.039, 23.395], [2.245, 5.645, 20.812], [0.049, 0.538, 24.976], [0.048, 9.565, 23.588], [0.179, 2.036, 21.253], [6.494, 9.654, 18.631], [7.144, 2.371, 14.173], [0.24, 7.35, 20.203], [0.045, 1.789, 23.392], [5.287, 0.268, 13.002], [3.656, 8.061, 19.365], [6.985, 5.809, 21.379], [2.389, 9.417, 18.136], [8.798, 9.89, 25.402], [3.542, 1.789, 23.392], [6.558, 0.553, 14.624], [0.05, 4.316, 23.588], [1.799, 9.89, 25.402], [1.438, 0.478, 21.37], [5.296, 1.832, 25.347], [1.671, 0.44, 16.835], [3.483, 7.252, 21.19], [1.801, 4.639, 25.403], [3.549, 0.538, 24.976], [8.796, 1.832, 25.347], [3.549, 4.315, 23.588], [5.296, 7.082, 25.35], [8.799, 3.203, 23.876], [9.429, 0.595, 20.563], [7.049, 0.538, 24.974], [3.548, 9.565, 23.588], [6.042, 0.476, 20.944], [5.233, 0.393, 15.996], [5.298, 8.453, 23.877], [3.58, 4.102, 21.158], [7.044, 1.791, 23.391], [5.22, 2.986, 21.786], [9.286, 9.232, 15.257], [8.8, 4.641, 25.402], [8.699, 8.77, 21.83], [7.05, 4.318, 23.586], [2.031, 8.554, 21.754], [4.844, 5.69, 21.445], [1.913, 3.146, 21.803], [3.924, 9.381, 14.659], [4.788, 5.714, 17.827], [7.212, 8.884, 14.72], [7.422, 1.829, 19.113], [5.448, 1.035, 18.199], [3.645, 0.126, 21.435], [3.216, 3.933, 16.924], [3.944, 3.503, 19.307], [9.21, 2.357, 15.14], [8.082, 3.805, 18.233], [2.777, 6.278, 16.786], [2.059, 5.71, 14.712], [8.924, 5.636, 21.649], [2.672, 8.769, 12.88], [7.358, 6.124, 14.354], [2.929, 4.106, 11.216], [8.982, 0.33, 18.354], [5.441, 7.807, 18.152], [5.038, 7.49, 14.262], [6.627, 4.027, 12.799], [9.765, 9.264, 17.078], [3.748, 8.444, 16.729], [1.18, 7.22, 13.368], [9.558, 7.954, 13.483], [8.777, 8.835, 19.394], [1.248, 2.907, 17.552], [3.586, 0.286, 19.131], [8.875, 7.104, 16.299]]}, "run_times": ["melt and quench of 2 cells with the learned potential PET-MAD, 64 runs (174 atoms): 2,222 to 5,512 s each on 4 vCPUs (AMD EPYC, Intel Xeon).", "r²SCAN relaxation, 128 runs (174 atoms): 111 to 937 s each on 16 vCPUs (AMD EPYC, Intel Xeon).", "HSE06 single point, 4 runs (174 atoms): 446 to 554 s each on 16 vCPUs (AMD EPYC)."]}